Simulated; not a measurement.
{"formula": "Os2NBr8", "space_group": "C2/m", "property": "Mössbauer parameters", "of": {"nucleus": "189Os"}, "method": {"name": "r²SCAN+rVV10", "program": "dft", "known_error": "These runs use the DFT code's usual PAW data, as the ground state did."}, "notes": ["The parameters are for atoms at rest. Velocities are for the γ ray of 36.2 keV. The coupling is eQVzz, for the ground level's tabulated quadrupole moment Q of +860 mb (Stone, IAEA, INDC(NDS)-0833, 2021).", "The hyperfine field rests on the calculated magnetic order, leaves out its orbital and dipolar parts, which can be as large, and isn't given as a value. It has hardly been tested at this nucleus, and may be several times off.", "The isomer shift is against a source of ¹⁸⁹Ir, from the density at the nucleus by a straight line that is fitted to the measured shifts of 5 sites. So few sites, none of them in an alloy, make the known error itself unsure, and three of them are complex ions, which we calculated in salts of our own choice. We haven't compared this nucleus's calculated couplings with measured ones.", "Spin–orbit coupling is left out, which can move the gradients at and beside Os. In our tests it moved some heavy elements' by next to nothing, and Bi's in Bi₂Se₃ by over half.", "The gradients are those of the magnetic state, whose order, uneven filling of the orbitals or slight distortion can give a site a gradient or an asymmetry that the structure's symmetry forbids.", "The gradient at Os depends on how its open d shell is filled, which spin–orbit coupling, left out here, can change. In our tests on four salts of Fe with nearly degenerate d orbitals, the splittings were mostly 1.6 to 3 times too large.", "The remaining notes are on the crystal's structure and ground state.", "r²SCAN+rVV10 can choose the wrong magnetic order, or give one to a crystal that really has none."], "caution": "The crystal's structure or ground state is in some doubt; see the notes after the results.", "structure": {"cell": {"a": 9.581, "b": 11.406, "c": 6.894, "beta": 120.86}, "sites": [["Os", "4i", 0.0791, 0, 0.8214], ["N", "2a", 0, 0, 0], ["Br", "4i", 0.2, 0, 0.5515], ["Br", "4i", 0.3603, 0, 0.1297], ["Br", "8j", 0.0591, 0.2129, 0.7845]], "relaxed_in": "r²SCAN+rVV10", "starting_structure": "a calculated one from the Alexandria database"}, "values": {"sites": {"Os": {"isomer_shift_mm_per_s": -0.09, "quadrupole_coupling_mm_per_s": -7.99, "Vzz_1e21_V_per_m2": -11.2, "asymmetry": 0.51, "Vzz_axis": "towards a neighbouring N", "contact_hyperfine_field_T": null}}}, "ground_state": {"method": "r²SCAN+rVV10", "program": "dft", "energy_above_hull_meV_per_atom": 23, "magnetic_order": "antiferromagnetic"}, "notes_on_the_results": {"notes": ["At Os the calculation gives a contact hyperfine field of size 15.5 T.", "By Löwdin's projections in the DFT code, Os's d orbitals hold 6.43 electrons, and dxy + dx²−y² − (dxz + dyz)/2 − dz² is +0.22, with z along the axis of Vzz. These counts move charge from anions to cations, so they compare only between sites with like neighbours, and to about 0.03 electron. A positive imbalance makes Vzz more positive, but uneven p orbitals, which aren't counted, often outweigh it.", "The remaining notes are on the crystal's structure and ground state.", "Another structure of this formula, one built by analogy with a form of W₂NCl₈, in space group P-1, lies 22 meV per atom below the crystal.", "In r²SCAN+rVV10, a gap as narrow as this crystal's is often half the real one, or less."]}, "run_times": {"this_property": ["r²SCAN+rVV10 single point with electric field gradients (22 atoms, 60 k-points, spin-polarised): 62 s on 4 vCPUs (Intel Xeon).", "r²SCAN+rVV10 single point (22 atoms, 60 k-points, spin-polarised): 63 s on 16 vCPUs (Intel Xeon).", "Together these used 21 vCPU-minutes."]}}